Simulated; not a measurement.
{"formula": "Ca2AuP", "space_group": "R-3m", "property": "Bader charges", "method": {"name": "r²SCAN+rVV10, with Bader's analysis of the density", "program": "our DFT code", "known_error": "In our tests on over 100 crystals, our DFT code's and VASP's mean charges of an element differed by 0.01 e in the median, and by about 0.3 e at most, in perchlorates, where our DFT code's match a calculation with all the electrons."}, "notes": ["A Bader charge is not an oxidation state: in a salt it's usually smaller, and in an alloy it also counts how the atoms share the space.", "Our own script averages the atoms' charges, and gives any maximum of the density on a bond between two like atoms of a non-metal or metalloid to those atoms.", "The values leave out spin–orbit coupling.", "The remaining notes are on the crystal's structure and ground state.", "With spin–orbit coupling a gap in r²SCAN+rVV10 is usually too narrow, so it needn't be nearer the real one than the gap without."], "caution": "The crystal's structure or ground state is in some doubt; see the notes after the results.", "structure": {"cell": {"a": 4.265, "c": 19.898}, "sites": [["Ca", "6c", 0, 0, 0.2374], ["Au", "3a", 0, 0, 0], ["P", "3b", 0, 0, 0.5]], "relaxed_in": "r²SCAN+rVV10", "starting_structure": "a calculated one from the Alexandria database"}, "values": {"mean_charges_e": {"Ca": 1.44, "Au": -0.97, "P": -1.9}, "mean_basin_volumes_Å3": {"Ca": 14.1, "Au": 39.2, "P": 37.1}}, "ground_state": {"method": "r²SCAN+rVV10", "program": "our DFT code", "energy_above_hull_meV_per_atom": 109, "magnetic_order": "none"}, "notes_on_the_results": {"notes": ["The remaining notes are on the crystal's structure and ground state.", "Another structure of this formula, one from Alexandria in space group P2_1/m, lies 84 meV per atom below the crystal.", "In r²SCAN+rVV10, a gap as narrow as this crystal's is often half the real one, or less."]}, "run_times": {"this_property": ["Our DFT code, r²SCAN+rVV10 single point with Bader charges (4 atoms, 392 k-points): 11 s on 4 vCPUs (Intel Xeon)."]}}